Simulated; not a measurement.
{"material": "amorphous Hf₅₃Zr₂₇Ti₁₅Al₅ oxide", "family": "amorphous high-κ oxides", "design": {"base": "Hf", "second": "Zr", "second_percent": 27, "third": "Al", "third_percent": 5, "fourth": "Ti", "fourth_percent": 15, "nitrogen": 0}, "nominal_atomic_percent": {"Al": 1.68, "Hf": 17.82, "O": 66.39, "Ti": 5.04, "Zr": 9.08}, "method": "One cell of this glass, which learned potentials quenched from the melt and DFT then relaxed. One cell's values scatter about the glass's. Springs kept the hot anions from pairing. So fast a quench leaves more disorder than a real glass has, and the composition may really crystallise or unmix. VASP then calculated the cells in r²SCAN+rVV10 at one k-point, without spin. A cell counts as relaxed if no force is over 0.15 eV/Å. A learned potential proposes how the ions follow a strain or a field, and directions in which it slides are pinned. That can leave one cell's modulus a fifth too high. The moduli are Voigt's averages, an upper bound. Neighbours are counted within 1.32 times the cation's usual distance to its three nearest anions, and their means are over the cations. The mean bond length averages each kind of bond's median. The formation energy is from the elements' crystals and molecules, whose runs had their own cutoff and k-meshes, with no correction. The electrons' responses are plain r²SCAN's. The spectrum is of independent electrons on a finer mesh, with the empty bands raised by HSE06's shift. Tauc's line is fitted where α is 30,000 to 200,000 per cm, and no gap is given where it ends well below the cells' lowest transitions. The index is at 633 nm, from ε∞ in a finite field, with that spectrum's dispersion.", "check_against_measurements": {"summary": "Against measurements on dense films and bulk glasses of oxides and oxynitrides, this method's mean error, and its root-mean-square error in a change, were: density 1% low and 5% (45 cases); Young's modulus 18% low and 21% (29 cases); index 1% high and 3% (34 cases); dielectric constant κ 3% low and 37% (76 cases); Tauc gap 13% low and 23% (31 cases, and 1 with no value). Over amorphous materials of all sorts, they were 1% high and 2% for 50 bond lengths, and 1% high and 13% for 53 coordination numbers. No formation energy or thermal conductivity was compared.", "properties": {"density": {"bar": "met", "least_change_taken_as_resolved": "12%"}, "Young's modulus": {"bar": "missed, with an error in a change of 21% (23% among films), against a bar of 11% and 64% for predicting no change", "least_change_taken_as_resolved": "26%"}, "refractive index": {"bar": "missed, with an error in a change of 4.1% among films, against a bar of 3.5% and 19% for predicting no change", "least_change_taken_as_resolved": "7%"}, "dielectric constant κ": {"bar": "missed, with an error in a change of 37% (45% among films), against a bar of 15% and 90% for predicting no change", "least_change_taken_as_resolved": "57%"}, "Tauc gap": {"bar": "missed, with an error in a change of 23%, against a bar of 9% and 39% for predicting no change", "least_change_taken_as_resolved": "26%"}, "mean bond length": {"bar": "missed, with an error in a change of 2.7% among films, against a bar of 2% and 22% for predicting no change", "least_change_taken_as_resolved": "4%"}, "mean coordination number": {"bar": "missed, with an error in a change of 13% (15% among films), against a bar of 10% and 69% for predicting no change", "least_change_taken_as_resolved": "17%"}}}, "atoms_in_the_cell": {"Al": 2, "Hf": 18, "O": 67, "Ti": 5, "Zr": 9}, "density_g_per_cm3": 7.494, "youngs_modulus_gpa": 138.307, "mean_coordination": 6.324, "mean_bond_length_angstrom": 2.089, "formation_energy_ev_per_atom": -3.602, "static_dielectric_constant": 20.721, "refractive_index": 2.166, "tauc_gap_ev": 4.6, "bulk_modulus_gpa": 119.463, "shear_modulus_gpa": 52.908, "electronic_dielectric_constant": 4.534, "hse06_gap_between_levels_at_gamma_ev": 4.628, "failures": [], "structure_from_the_learned_potential": {"cubic_cell_side_angstrom": 10.664, "positions_angstrom": {"Al": [[10.169, 0.904, 4.726], [7.631, 1.463, 5.839]], "Hf": [[7.298, 3.666, 7.751], [4.038, 6.016, 7.463], [4.091, 0.39, 5.229], [5.261, 3.564, 4.396], [10.539, 9.924, 2.321], [2.294, 5.047, 5.029], [7.269, 5.8, 1.746], [9.239, 8.901, 6.901], [2.736, 9.608, 7.711], [5.255, 3.841, 10.109], [2.613, 0.708, 10.647], [8.615, 0.648, 10.071], [2.933, 6.879, 10.514], [8.444, 1.973, 2.419], [5.652, 0.561, 8.276], [5.447, 0.983, 1.728], [1.766, 3.901, 10.612], [10.132, 5.615, 7.853]], "O": [[9.514, 10.107, 8.608], [1.273, 10.191, 0.915], [7.512, 7.356, 3.107], [9.476, 9.793, 0.467], [9.782, 1.972, 8.942], [6.725, 10.311, 9.658], [0.733, 9.504, 6.945], [4.746, 10.102, 6.983], [8.558, 10.554, 3.104], [4.159, 7.762, 1.131], [9.636, 5.473, 3.471], [10.231, 7.586, 5.649], [2.201, 8.13, 9.063], [0.476, 5.136, 6.166], [4.684, 7.385, 9.124], [8.027, 3.854, 1.789], [2.37, 8.862, 3.083], [4.558, 2.207, 0.421], [6.456, 0.322, 5.219], [4.535, 5.307, 5.443], [4.004, 10.404, 9.331], [6.245, 5.108, 3.5], [2.087, 2.304, 1.255], [2.332, 2.424, 9.271], [5.682, 5.164, 0.752], [1.392, 10.594, 9.129], [2.596, 6.885, 6.358], [6.748, 3.199, 5.842], [10.231, 7.948, 2.869], [0.295, 9.991, 4.357], [0.257, 4.643, 9.373], [7.232, 3.237, 9.799], [2.317, 5.436, 1.175], [4.309, 2.275, 5.852], [8.201, 5.498, 8.664], [10.195, 7.537, 8.402], [9.143, 3.891, 7.044], [0.236, 2.054, 5.908], [2.84, 4.244, 7.006], [4.881, 2.427, 8.421], [7.674, 8.181, 7.981], [3.344, 5.062, 9.545], [0.88, 3.801, 4.057], [9.503, 2.01, 0.702], [3.929, 10.345, 1.167], [7.35, 1.532, 7.651], [5.759, 6.956, 6.886], [10.638, 1.425, 3.003], [6.892, 7.366, 10.503], [0.933, 7.421, 0.466], [9.12, 0.246, 6.134], [6.159, 2.243, 3.121], [8.168, 5.825, 5.413], [2.933, 9.424, 5.622], [6.213, 9.483, 1.738], [5.722, 4.902, 8.315], [8.733, 2.224, 4.528], [7.263, 1.106, 1.006], [3.314, 3.707, 3.704], [2.442, 0.962, 7.054], [7.848, 8.46, 5.26], [0.192, 4.156, 1.226], [1.619, 6.467, 3.804], [9.068, 5.901, 0.776], [5.166, 8.103, 3.979], [2.601, 1.132, 3.95], [4.87, 10.537, 3.452]], "Ti": [[4.036, 8.94, 2.627], [1.805, 2.428, 3.125], [6.783, 6.836, 8.642], [3.245, 2.569, 7.517], [9.066, 7.087, 4.254]], "Zr": [[0.419, 6.101, 2.005], [6.888, 9.541, 3.776], [1.418, 8.337, 4.918], [0.281, 8.908, 9.797], [5.57, 8.83, 10.598], [0.16, 0.94, 7.597], [6.219, 6.612, 4.936], [9.184, 3.986, 0.009], [9.76, 4.064, 5.089]]}}, "structure_relaxed_by_dft": {"cubic_cell_side_angstrom": 10.616, "positions_angstrom": {"Al": [[10.127, 0.92, 4.698], [7.597, 1.444, 5.809]], "Hf": [[7.271, 3.642, 7.716], [4.014, 5.984, 7.456], [4.071, 0.381, 5.205], [5.248, 3.562, 4.375], [10.505, 9.89, 2.311], [2.29, 5.025, 5.002], [7.23, 5.802, 1.739], [9.197, 8.873, 6.884], [2.731, 9.525, 7.663], [5.227, 3.802, 10.064], [2.615, 0.701, 10.579], [8.56, 0.673, 10.001], [2.912, 6.835, 10.488], [8.394, 1.979, 2.389], [5.62, 0.546, 8.226], [5.419, 0.966, 1.72], [1.755, 3.877, 10.539], [10.087, 5.611, 7.788]], "O": [[9.485, 10.084, 8.57], [1.275, 10.155, 0.893], [7.475, 7.354, 3.1], [9.43, 9.776, 0.479], [9.735, 2.003, 8.87], [6.696, 10.257, 9.61], [0.734, 9.442, 6.909], [4.738, 10.014, 6.945], [8.515, 10.516, 3.094], [4.143, 7.704, 1.149], [9.558, 5.459, 3.455], [10.174, 7.523, 5.666], [2.181, 8.08, 9.039], [0.488, 5.105, 6.117], [4.649, 7.343, 9.103], [7.99, 3.859, 1.768], [2.295, 8.846, 3.039], [4.515, 2.147, 0.377], [6.409, 0.318, 5.199], [4.516, 5.286, 5.432], [4.001, 10.325, 9.287], [6.226, 5.11, 3.494], [2.086, 2.288, 1.232], [2.295, 2.397, 9.189], [5.637, 5.099, 0.784], [1.405, 10.539, 9.064], [2.576, 6.869, 6.359], [6.73, 3.176, 5.81], [10.199, 7.919, 2.904], [0.266, 9.956, 4.358], [0.283, 4.66, 9.302], [7.194, 3.178, 9.753], [2.308, 5.386, 1.186], [4.298, 2.274, 5.812], [8.181, 5.442, 8.674], [10.136, 7.514, 8.381], [9.113, 3.88, 7.012], [0.267, 2.072, 5.861], [2.822, 4.232, 6.974], [4.856, 2.419, 8.369], [7.644, 8.146, 7.987], [3.337, 5.016, 9.506], [0.865, 3.826, 3.978], [9.453, 2.013, 0.676], [3.913, 10.26, 1.155], [7.325, 1.513, 7.621], [5.741, 6.92, 6.893], [10.593, 1.415, 2.967], [6.834, 7.294, 10.504], [0.933, 7.393, 0.503], [9.086, 0.266, 6.112], [6.131, 2.236, 3.104], [8.137, 5.783, 5.43], [2.924, 9.37, 5.569], [6.215, 9.455, 1.718], [5.708, 4.875, 8.295], [8.691, 2.21, 4.497], [7.221, 1.117, 0.982], [3.307, 3.687, 3.678], [2.464, 0.929, 6.986], [7.813, 8.415, 5.256], [0.185, 4.12, 1.195], [1.631, 6.45, 3.792], [9.037, 5.907, 0.782], [5.12, 8.055, 3.965], [2.593, 1.129, 3.916], [4.836, 10.473, 3.422]], "Ti": [[3.975, 8.882, 2.629], [1.799, 2.434, 3.094], [6.761, 6.786, 8.635], [3.229, 2.552, 7.457], [9.029, 7.077, 4.236]], "Zr": [[0.415, 6.049, 2.003], [6.857, 9.492, 3.742], [1.387, 8.303, 4.902], [0.277, 8.878, 9.768], [5.524, 8.8, 10.55], [0.183, 0.958, 7.561], [6.198, 6.597, 4.944], [9.136, 3.992, 10.598], [9.7, 4.048, 5.06]]}}, "run_times": ["melt and quench on the learned potential PET-MAD-S 1.6 (with VASP's single points, to correct its pressure), 6 runs (99 to 101 atoms): 4,693 to 10,815 s each on 4 vCPUs (AMD EPYC, Intel Xeon).", "r²SCAN+rVV10 relaxation in VASP, 6 runs (99 to 101 atoms): 492 to 1,684 s each on 16 vCPUs (AMD EPYC, Intel Xeon).", "r²SCAN response to a field in VASP, 4 runs (101 atoms): 1,739 to 2,187 s each on 16 vCPUs (AMD EPYC).", "r²SCAN+rVV10 force constants in VASP, 4 runs (101 atoms): 813 to 1,020 s each on 16 vCPUs (AMD EPYC, Intel Xeon).", "r²SCAN+rVV10 elastic constants in VASP, 6 runs (99 to 101 atoms): 1,218 to 2,927 s each on 16 vCPUs (AMD EPYC, Intel Xeon).", "HSE06 levels in VASP, 4 runs (101 atoms): 277 to 307 s each on 16 vCPUs (AMD EPYC).", "r²SCAN optical spectrum in VASP, 4 runs (101 atoms): 989 to 1,489 s each on 16 vCPUs (AMD EPYC, Intel Xeon)."]}